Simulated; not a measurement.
{"formula": "BiAlS2", "space_group": "C2/c", "property": "lattice thermal conductivity", "of": {"temperature_K": 300}, "method": {"name": "the phonons' Boltzmann equation by relaxation times, with three-phonon and isotope scattering but none by electrons, and wave-like tunnelling between branches, on forces from r²SCAN", "program": "The DFT code and phono3py 4.13, with our own scripts for the force constants", "known_error": "In our tests near 300 K, some in PBEsol, crystals that were too anharmonic for this method or had imaginary modes came out at 0.3 to 4 times the measured value."}, "notes": ["The crystal is taken as perfectly ordered, and any mixing of its elements on one kind of site, as in a solid solution, would usually lower the conductivity, and greatly if their masses differ widely.", "In r²SCAN the crystal has no gap, or one of under 0.1 eV. Heat that electrons carry, which is most of a good metal's, is left out, and so is their scattering of phonons. In our test, InAs, InSb and black phosphorus, whose calculated gaps are under 0.1 eV, came within 13% of their measured conductivities. Cu, TiC and θ-TaN came within 15% of the lattice's part in published calculations that have that scattering, but W was 4 times as high. Al was about 2 to 3.5 times as high as published even without it. TiN, HfN, TaC and NbC, which were checked for their high values, were 4 to 9 times as high as published lattice parts.", "The supercells' electrons are smeared by 0.2 eV, which weakens any anomaly that comes from the Fermi surface.", "Wavevectors q are in the reciprocal axes of the conventional cell.", "The vibrations are calculated without spin–orbit coupling, which can shift them with such heavy atoms."], "caution": "Some of these results are doubtful; see the notes after them.", "values": {"conductivity_W_per_m_K": null}, "structure": {"cell": {"a": 16.517, "b": 3.513, "c": 6.126, "beta": 97.52}, "sites": [["Bi", "4e", 0, 0.1985, 0.25], ["Al", "4c", 0.25, 0.25, 0], ["S", "8f", 0.1708, 0.2441, 0.3052]], "relaxed_in": "r²SCAN", "starting_structure": "a calculated one from the Alexandria database"}, "ground_state": {"method": "r²SCAN", "program": "dft", "energy_above_hull_meV_per_atom": 29, "magnetic_order": "none"}, "notes_on_the_results": {"notes": ["The conductivity isn't settled, since the fitted force constants give imaginary phonons, among them one of 13i cm⁻¹ at q = (1/2, 1/2, 1/2) (in the Brillouin zone of C2/c), with 100% of its kinetic energy on Bi, so the crystal may be unstable at 0 K in this method, though the error from the fit or the k-points can be as large in a soft mode.", "With the imaginary modes simply left out, phono3py gives 5.5 W/(m K) at 300 K, as a mean over directions, with principal values from 2.9 to 7.0. That is by relaxation times and tunnelling, and without four-phonon scattering. It may be far off, and counts as no value. In our test in DFT, five real crystals with modes of up to 110i cm⁻¹ came out at 0.3 to 1.9 times their measured conductivities.", "A separate calculation of its harmonic spectrum, by frozen waves, found no imaginary mode at its own wavevectors."]}, "run_times": {"this_property": ["Drawing of randomly displaced supercells: 1 s on 4 vCPUs (Intel Xeon).", "r²SCAN single point, 182 runs: from 8 s (24 atoms, 36 k-points) to 47 s (40 atoms, 80 k-points) on 16 vCPUs (AMD EPYC), summing to 77 min.", "phono3py, harmonic phonons, after a fit of force constants to given forces (8 atoms, 1,254 q-points): 41 s on 16 vCPUs (AMD EPYC).", "phono3py, phonon Boltzmann transport by relaxation times with three-phonon scattering, after a fit of force constants to given forces (8 atoms, 1,254 q-points): 3.9 min on 16 vCPUs (AMD EPYC).", "Together these used 22 vCPU-hours."]}}